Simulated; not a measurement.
{"formula": "Sr2ScAlS5", "space_group": "Cmc2_1", "property": "Bader charges", "method": {"name": "r²SCAN, with Bader's analysis of the density", "program": "our DFT code", "known_error": "In our tests on over 100 crystals, our DFT code's and VASP's mean charges of an element differed by 0.01 e in the median, and by about 0.3 e at most, in perchlorates, where our DFT code's match a calculation with all the electrons."}, "notes": ["Sites are numbered by element in the order of the structure's list, and are given only where an element's atoms differ by 0.05 e or more.", "A Bader charge is not an oxidation state: in a salt it's usually smaller, and in an alloy it also counts how the atoms share the space.", "Our own script averages the atoms' charges, and gives any maximum of the density on a bond between two like atoms of a non-metal or metalloid to those atoms.", "The remaining notes are on the crystal's structure and ground state.", "The gap in r²SCAN is typically 20 to 30% too narrow, by our tests."], "structure": {"cell": {"a": 3.864, "b": 17.317, "c": 12.316}, "sites": [["Sr", "4a", 0, 0.1164, 0], ["Sr", "4a", 0, 0.1298, 0.3616], ["Sc", "4a", 0, 0.2101, 0.6544], ["Al", "4a", 0, 0.4393, 0.2479], ["S", "4a", 0, 0.0495, 0.647], ["S", "4a", 0, 0.2919, 0.0176], ["S", "4a", 0, 0.3132, 0.3019], ["S", "4a", 0, 0.3516, 0.6769], ["S", "4a", 0, 0.5007, 0.4039]], "relaxed_in": "r²SCAN", "starting_structure": "a calculated one from the Alexandria database"}, "values": {"mean_charges_e": {"Sr": 1.55, "Sc": 1.88, "Al": 2.34, "S": -1.47}, "charges_of_unlike_sites_e": {"S1": -1.55, "S2": -1.36, "S3": -1.5, "S4": -1.39, "S5": -1.53}, "mean_basin_volumes_Å3": {"Sr": 18.5, "Sc": 10.3, "Al": 5.2, "S": 30.7}}, "ground_state": {"method": "r²SCAN", "program": "our DFT code", "energy_above_hull_meV_per_atom": 12, "magnetic_order": "none"}, "run_times": {"this_property": ["Our DFT code, r²SCAN single point with Bader charges (18 atoms, 120 k-points): 41 s on 4 vCPUs (AMD EPYC)."]}}